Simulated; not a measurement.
{"series": "Ni adatoms at steps of Cu", "what_changes": "the step", "about": "These values are gathered from the members' own records, and the series may have further members that aren't given here. A pair of members is compared in the methods that have both. The methods disagree on it if two put it in opposite orders, each by more than any stated margin, and it's otherwise too close to tell if one is within that margin. Signs are counted likewise. A percentage is null where the mean size is within the margin. Agreement between methods doesn't show that they're right.", "quantities": [{"quantity": "barrier for hopping along the step's foot, in eV", "methods_and_checks": ["Plane-wave PAW in the DFT code. Sites and paths were searched on a learned potential that was corrected to each member's first method, and were converged in every semilocal one, while any hybrid's values are single points. The steps lie only four to six rows apart, and wider terraces weren't tried. That, the slab's thinness and its k-mesh can each move a small value by a large part of itself. A barrier for hopping is the highest saddle on the lowest route that was found from the adatom's lowest site to a copy of it, less that site's energy. Against 5 measured barriers along steps, r²SCAN+rVV10's median error is 35% (0.27 eV), and against 10 measured Ehrlich–Schwoebel barriers it is 0.15 eV (120% of their mean size), with 0.68 eV the worst. PBEsol's are 39% and 136%, and RPBE's 30% and 98%. Always guessing the median measured value would err by 18% and 0.05 eV (44%), so both miss our marks. It was noticed afterwards that one measured descent probably counts from a trap at the step's brink. Counted so, r²SCAN+rVV10's median error falls to 0.10 eV (85%), which still misses. Real steps have kinks, at which descent can be easier."], "members": [{"member": "a B step (with a triangular microfacet) of Cu(111)", "r²SCAN+rVV10": 0.337, "PBEsol": 0.392, "RPBE": 0.331}, {"member": "a close-packed step of Cu(100)", "r²SCAN+rVV10": 0.422, "PBEsol": 0.491, "RPBE": 0.422}, {"member": "an A step (with a square microfacet) of Cu(111)", "r²SCAN+rVV10": 0.417, "PBEsol": 0.474, "RPBE": 0.418}], "agreement": {"margin": 0.02, "all methods": {"on_each_member's_sign": {"agree": 3, "disagree": 0}, "on_each_pair's_order": {"agree": 2, "disagree": 0, "too_close_to_tell": 1}}, "PBEsol against r²SCAN+rVV10": {"on_each_member's_sign": {"agree": 3, "disagree": 0}, "on_each_pair's_order": {"agree": 2, "disagree": 0, "too_close_to_tell": 1}, "mean_difference": 0.0603, "mean_absolute_difference_as_percent_of_the_mean_size": 15.4, "mean_absolute_difference_in_changes_between_members_as_percent_of_their_mean_size": 16.5}, "RPBE against r²SCAN+rVV10": {"on_each_member's_sign": {"agree": 3, "disagree": 0}, "on_each_pair's_order": {"agree": 2, "disagree": 0, "too_close_to_tell": 1}, "mean_difference": -0.00167, "mean_absolute_difference_as_percent_of_the_mean_size": 0.6, "mean_absolute_difference_in_changes_between_members_as_percent_of_their_mean_size": 8.2}}}, {"quantity": "Ehrlich–Schwoebel barrier, by a hop, in eV", "methods_and_checks": ["Plane-wave PAW in the DFT code. Sites and paths were searched on a learned potential that was corrected to each member's first method, and were converged in every semilocal one, while any hybrid's values are single points. The steps lie only four to six rows apart, and wider terraces weren't tried. That, the slab's thinness and its k-mesh can each move a small value by a large part of itself. An Ehrlich–Schwoebel barrier is the descent's saddle less that of the terrace's hop. Against 5 measured barriers along steps, r²SCAN+rVV10's median error is 35% (0.27 eV), and against 10 measured Ehrlich–Schwoebel barriers it is 0.15 eV (120% of their mean size), with 0.68 eV the worst. PBEsol's are 39% and 136%, and RPBE's 30% and 98%. Always guessing the median measured value would err by 18% and 0.05 eV (44%), so both miss our marks. It was noticed afterwards that one measured descent probably counts from a trap at the step's brink. Counted so, r²SCAN+rVV10's median error falls to 0.10 eV (85%), which still misses. Real steps have kinks, at which descent can be easier."], "members": [{"member": "a B step (with a triangular microfacet) of Cu(111)", "r²SCAN+rVV10": 0.515, "PBEsol": 0.718, "RPBE": 0.519}, {"member": "a close-packed step of Cu(100)", "r²SCAN+rVV10": 0.358, "PBEsol": 0.474, "RPBE": 0.331}, {"member": "an A step (with a square microfacet) of Cu(111)", "r²SCAN+rVV10": 0.582, "PBEsol": 0.781, "RPBE": 0.59}], "agreement": {"margin": 0.02, "all methods": {"on_each_member's_sign": {"agree": 3, "disagree": 0}, "on_each_pair's_order": {"agree": 3, "disagree": 0}}, "PBEsol against r²SCAN+rVV10": {"on_each_member's_sign": {"agree": 3, "disagree": 0}, "on_each_pair's_order": {"agree": 3, "disagree": 0}, "mean_difference": 0.173, "mean_absolute_difference_as_percent_of_the_mean_size": 35.6, "mean_absolute_difference_in_changes_between_members_as_percent_of_their_mean_size": 38.8}, "RPBE against r²SCAN+rVV10": {"on_each_member's_sign": {"agree": 3, "disagree": 0}, "on_each_pair's_order": {"agree": 3, "disagree": 0}, "mean_difference": -0.005, "mean_absolute_difference_as_percent_of_the_mean_size": 2.7, "mean_absolute_difference_in_changes_between_members_as_percent_of_their_mean_size": 15.6}}}, {"quantity": "Ehrlich–Schwoebel barrier, by exchange, in eV", "methods_and_checks": ["Plane-wave PAW in the DFT code. Sites and paths were searched on a learned potential that was corrected to each member's first method, and were converged in every semilocal one, while any hybrid's values are single points. The steps lie only four to six rows apart, and wider terraces weren't tried. That, the slab's thinness and its k-mesh can each move a small value by a large part of itself. An Ehrlich–Schwoebel barrier is the descent's saddle less that of the terrace's hop. Against 5 measured barriers along steps, r²SCAN+rVV10's median error is 35% (0.27 eV), and against 10 measured Ehrlich–Schwoebel barriers it is 0.15 eV (120% of their mean size), with 0.68 eV the worst. PBEsol's are 39% and 136%, and RPBE's 30% and 98%. Always guessing the median measured value would err by 18% and 0.05 eV (44%), so both miss our marks. It was noticed afterwards that one measured descent probably counts from a trap at the step's brink. Counted so, r²SCAN+rVV10's median error falls to 0.10 eV (85%), which still misses. Real steps have kinks, at which descent can be easier."], "members": [{"member": "a B step (with a triangular microfacet) of Cu(111)", "r²SCAN+rVV10": 0.091, "PBEsol": 0.042, "RPBE": 0.037}, {"member": "a close-packed step of Cu(100)", "r²SCAN+rVV10": -0.078, "PBEsol": -0.299, "RPBE": -0.248}, {"member": "an A step (with a square microfacet) of Cu(111)", "r²SCAN+rVV10": 0.295, "PBEsol": 0.186, "RPBE": 0.165}], "agreement": {"margin": 0.02, "all methods": {"on_each_member's_sign": {"agree": 3, "disagree": 0}, "on_each_pair's_order": {"agree": 3, "disagree": 0}}, "PBEsol against r²SCAN+rVV10": {"on_each_member's_sign": {"agree": 3, "disagree": 0}, "on_each_pair's_order": {"agree": 3, "disagree": 0}, "mean_difference": -0.126, "mean_absolute_difference_as_percent_of_the_mean_size": 81.7, "mean_absolute_difference_in_changes_between_members_as_percent_of_their_mean_size": 46.1}, "RPBE against r²SCAN+rVV10": {"on_each_member's_sign": {"agree": 3, "disagree": 0}, "on_each_pair's_order": {"agree": 3, "disagree": 0}, "mean_difference": -0.118, "mean_absolute_difference_as_percent_of_the_mean_size": 76.3, "mean_absolute_difference_in_changes_between_members_as_percent_of_their_mean_size": 31.1}}}, {"quantity": "energy at the step's foot, from the terrace, in eV", "methods_and_checks": ["Plane-wave PAW in the DFT code. Sites and paths were searched on a learned potential that was corrected to each member's first method, and were converged in every semilocal one, while any hybrid's values are single points. The steps lie only four to six rows apart, and wider terraces weren't tried. That, the slab's thinness and its k-mesh can each move a small value by a large part of itself. It is negative where the step's foot binds the adatom more strongly than the terrace does. It wasn't checked against measurements."], "members": [{"member": "a B step (with a triangular microfacet) of Cu(111)", "r²SCAN+rVV10": -0.776, "PBEsol": -0.895, "RPBE": -0.697}, {"member": "a close-packed step of Cu(100)", "r²SCAN+rVV10": -0.506, "PBEsol": -0.531, "RPBE": -0.4}, {"member": "an A step (with a square microfacet) of Cu(111)", "r²SCAN+rVV10": -0.763, "PBEsol": -0.911, "RPBE": -0.728}], "agreement": {"margin": 0.02, "all methods": {"on_each_member's_sign": {"agree": 3, "disagree": 0}, "on_each_pair's_order": {"agree": 2, "disagree": 0, "too_close_to_tell": 1}}, "PBEsol against r²SCAN+rVV10": {"on_each_member's_sign": {"agree": 3, "disagree": 0}, "on_each_pair's_order": {"agree": 2, "disagree": 0, "too_close_to_tell": 1}, "mean_difference": -0.0973, "mean_absolute_difference_as_percent_of_the_mean_size": 14.3, "mean_absolute_difference_in_changes_between_members_as_percent_of_their_mean_size": 45.6}, "RPBE against r²SCAN+rVV10": {"on_each_member's_sign": {"agree": 3, "disagree": 0}, "on_each_pair's_order": {"agree": 2, "disagree": 0, "too_close_to_tell": 1}, "mean_difference": 0.0733, "mean_absolute_difference_as_percent_of_the_mean_size": 10.8, "mean_absolute_difference_in_changes_between_members_as_percent_of_their_mean_size": 26.3}}}, {"quantity": "adsorption energy at the step's foot, in eV", "methods_and_checks": ["Plane-wave PAW in the DFT code. Sites and paths were searched on a learned potential that was corrected to each member's first method, and were converged in every semilocal one, while any hybrid's values are single points. The steps lie only four to six rows apart, and wider terraces weren't tried. That, the slab's thinness and its k-mesh can each move a small value by a large part of itself. An adsorption energy is from the clean slab and the free atom, and is negative where the atom binds. Against 26 measured adsorption energies of metal atoms, nearly all on metals, r²SCAN+rVV10's median error is 26% (0.53 eV; always guessing the measured median gives 15%), and it binds too strongly in 21. That misses our mark of 10%."], "members": [{"member": "a B step (with a triangular microfacet) of Cu(111)", "r²SCAN+rVV10": -3.903, "PBEsol": -4.532, "RPBE": -3.295}, {"member": "a close-packed step of Cu(100)", "r²SCAN+rVV10": -3.916, "PBEsol": -4.596, "RPBE": -3.349}, {"member": "an A step (with a square microfacet) of Cu(111)", "r²SCAN+rVV10": -3.919, "PBEsol": -4.591, "RPBE": -3.361}], "agreement": {"margin": 0.02, "all methods": {"on_each_member's_sign": {"agree": 3, "disagree": 0}, "on_each_pair's_order": {"agree": 0, "disagree": 0, "too_close_to_tell": 3}}, "PBEsol against r²SCAN+rVV10": {"on_each_member's_sign": {"agree": 3, "disagree": 0}, "on_each_pair's_order": {"agree": 0, "disagree": 0, "too_close_to_tell": 3}, "mean_difference": -0.66, "mean_absolute_difference_as_percent_of_the_mean_size": 16.9, "mean_absolute_difference_in_changes_between_members_as_percent_of_their_mean_size": null}, "RPBE against r²SCAN+rVV10": {"on_each_member's_sign": {"agree": 3, "disagree": 0}, "on_each_pair's_order": {"agree": 0, "disagree": 0, "too_close_to_tell": 3}, "mean_difference": 0.578, "mean_absolute_difference_as_percent_of_the_mean_size": 14.8, "mean_absolute_difference_in_changes_between_members_as_percent_of_their_mean_size": null}}}]}